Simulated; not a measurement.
{"defect": "a dangling bond on Si, backed by three Si (a centre of the Pb family)", "passivant": "F", "place": "0.8 Å into the Si from interface 2, Si(110) under SiO₂", "stack": "SiO₂ on Si(110)", "series": ["one dangling bond's passivants (at H124, a dangling bond on Si, backed by three Si (a centre of the Pb family)) in a stack of SiO₂ on Si(110), by the passivant", "F on the dangling bonds in a stack of SiO₂ on Si(110)", "F, at the dangling bond that H124 leaves in a stack of SiO₂ on Si(110), and in stacks of the same bonding, by the channel's share of Ge"], "model": "The clean cell has 231 atoms and is 10.9 × 11.5 Å in the plane. It repeats 19 Å of Si and 12 Å of amorphous SiO₂, with no vacuum. In the plane the Si has r²SCAN's lattice constant (a = 5.444 Å). The film is one small, fully bonded network of about 2.3 g/cm³, which stands in for the glass. The channel's atoms with one, two and three bonds to O number 10, 1 and 0 at interface 1, and 10, 0 and 0 at interface 2. The cell is one of 48 networks that were annealed by switching bonds under a model of springs, with six H atoms on chosen sorts of site. The learned potential PET-MAD relaxed the lowest, and r²SCAN chose among eight for a low energy, a clean gap, a small field in the channel and a usual density. The cell was aged until 47 anneals and pushes with PET-MAD proposed nothing that r²SCAN put 0.01 eV lower. r²SCAN then relaxed its atoms and its period. A real interface has many local structures, and this is only one.", "method": "Plane-wave PAW DFT in our DFT code, with waves that fade out about a cutoff of 510 eV and end at 561, the one k-point (¼, ¼, ¼) and 0.01 eV of Gaussian smearing. The meta-GGA r²SCAN and the screened hybrid HSE06 each relaxed all the atoms, at a fixed lattice. The learned potential PET-MAD, which knows no charge, relaxed 10 starts of the bare defect and 40 with the passivant, and proposed their forms. Rough neutral single points, and then the relaxed states' orbitals, suggested which charges could be stable with the Fermi level between about -1.6 and 2.7 eV on HSE06's scale below. No charge past ±4 was tried, nor past ±2 in a cell that differs from the clean one only by an O atom or an added H. r²SCAN relaxed the likeliest forms, and any that were built by rule, with the charge +1, 0 or −1 when bare and 0 with the passivant. In each charge that the passivated one held, it also relaxed any new form among the lowest two that another learned potential found from those forms and 32 or more distortions. For the passivated defect that search had two rounds, whose starts and forms are counted together, repeats included. The second had more and other distortions, and handed up to twice as many forms to r²SCAN. HSE06 relaxed the lowest of them, and further starts. Each charge's lowest state was then solved again with a free spin and a search for lower electronic states. A charge counts only if it stays at the defect, and its periodic images are removed by this study's own solution of Komsa and Pasquarello's model for layered dielectrics. The single points are only of the charges that HSE06 holds. So small a cell can't show a shallow level. A layer's band edges are calculated apart, in the same functional on a k-mesh, and lined up by the potential at its inner atoms. They are the bulk material's, and lack a thin layer's confinement, though a monolayer's are those of the lone sheet. A crystal's have r²SCAN's shift from spin–orbit coupling, which nothing else has, and a glass's lie in the tails of its bands. No energy has vibrations or temperature.", "known_errors": "Against 10 measured activation energies of H₂'s reaction with dangling bonds and of the H's loss, with zero-point terms, HSE06 was 0.35 eV off on average (16% of their size). That missed our marks, but beat predicting no change between like cases. The others' mean misses were: HISS 0.36 eV (17%), r²SCAN 0.39 eV (18%). At the Si and Ge of a channel, its barriers counted from H₂ in the gas were on average 0.33 eV too low (21%), and its energies to free an H atom 0.48 eV too high (18%). Some of the measured barriers count from H₂ dissolved in the oxide, which could move that first error by 0.1 eV (6%) either way. Those are all in Si, SiGe, SiC or SiO₂, and no other material's, passivant's or step's energy was checked. r²SCAN's anharmonic X–H stretches were on average 2.6% from 12 measured ones, some of them on free surfaces. That failed our check, as it did no better between like cases than predicting no change. Against 10 measured levels of dangling bonds at Si and SiC under SiO₂, HSE06 was 0.58 eV off on average (28% of the gap). That failed our check, as it did no better between like cases than predicting no change. On Si its +1/0 levels were on average 0.31 eV too low (28%), and its 0/−1 levels 0.13 eV too high (12%). On SiC those of a C adatom over a second-layer C, which may not be the measured centre, were 2.01 eV too high (62%). Against 46 measured levels of main-group defects in bulk crystals, placed in the middle of such stacks' channels, HSE06 gave a value for 43, and was 0.13 eV off on average (7% of the gap). That missed our marks, but beat predicting no change between like cases. Against 24 measured levels of transition metals placed likewise, HSE06 was 0.18 eV off on average (13% of the gap). That passed our check. Against 9 measured levels in insulators, which are less surely assigned, HSE06 gave a value for 7, and was 0.54 eV off on average (8% of the insulator's calculated gap), mostly too low. That missed our marks, but beat predicting no change between like cases. Against 36 measured valence offsets at insulators, HSE06 was 0.73 eV off on average (36% of their size), mostly too low. That missed our marks, but beat predicting no change between like cases. HSE06's isotropic hyperfine couplings were a median of 22% from 9 measured ones. That missed our marks, but beat predicting no change between like cases. This stack's HSE06 barrier for holes from Si into amorphous SiO₂, as a mean over its interfaces, is 0.91 eV (20%) under the median of 4 laboratories' measurements. This stack's HSE06 barrier for electrons from the valence edge of Si into amorphous SiO₂, as a mean over its interfaces, is 0.33 eV (8%) under the median of 2 laboratories' measurements. A 4×4 k-mesh moved r²SCAN's formation energies of seven defects by up to 0.03 eV (about 1%) in a stack on Si that is 12 Å wide, and a Si vacancy's by 0.18 eV (about 5%) in one of 11 Å. The search for forms had one round unless the method says two, and it can miss a lower one, above all in a glass. After one round, a harder search put some charge over 0.1 eV lower in r²SCAN in 18 of 70 random defects, by 0.55 eV on average (19% of those formation energies) and up to 1.3. After two, a third round did so in 8 of 50 others, by 0.47 eV on average (23% of those formation energies) and up to 1.0. A state with fewer than two unpaired electrons had our DFT code's light search for lower electronic states, and its standard one lowered none of 180 such states. In 139 defects, VASP's r²SCAN levels on the same structures differed by 0.02 eV on average (0.8% of the first layer's HSE06 gap). In 73 cases drawn at random, a wider search from another seed found a passivated form over 0.1 eV lower in r²SCAN for 21, by up to 3.44 eV (74% of its binding energy). In 69 cases, VASP's r²SCAN binding energy on the same structures differed by 0.03 eV on average (0.5%).", "notes": ["The stack was built round an H atom at this site, so a larger passivant may have less room than one that was there as the insulator grew.", "In each charge the search preferred forms in which the passivant stays as a cap on that atom. One with other bonds can be lower.", "The lone interstitial: In HSE06's charge +1 it brings the new bonds Si64–F232 and Si80–F232. In HSE06's charge −1 it brings the new bond Si80–F232.", "Bare: At a level outside the gap of Si, one of the two charges would in time give its carrier to those bands. It stays at the defect here, since this thin cell's gap is wider or its own atoms hold it.", "With the passivant: No other charge was run, as no form had an orbital at the defect that could take one in that range. This cell can't show a shallow level."], "conventions": "Edges, levels and orbitals count from each functional's own valence edge of Si, where that layer comes nearest to the bare defect, though a lone interstitial inside that layer counts from the edge at its own place. A built-in field makes that edge vary with depth, which moves any energy that changes the charge. A binding energy is what it takes to remove the passivant, and a reaction energy is negative where passivation gives energy off. An energy at an edge or at mid-gap has the Fermi level there in Si, and each defect in its lowest held charge. Atoms keep their numbers in the clean stack, added ones follow those, and z runs across the layers. Each near atom is at its periodic image nearest the defect, so a bond may cross the cell's edge. An IAO charge is an atom's charge in our DFT code's intrinsic atomic orbitals.", "band_edges_eV": {"HSE06": {"Si": {"valence": 0.0, "conduction": 1.13}, "amorphous SiO₂": {"valence": -3.6, "conduction": 3.87}}, "HISS": {"Si": {"valence": 0.0, "conduction": 1.41}, "amorphous SiO₂": {"valence": -4.09, "conduction": 4.45}}, "TASK": {"Si": {"valence": 0.0, "conduction": 1.0}, "amorphous SiO₂": {"valence": -3.38, "conduction": 5.11}}, "r²SCAN": {"Si": {"valence": 0.0, "conduction": 0.76}, "amorphous SiO₂": {"valence": -3.02, "conduction": 3.34}}, "G₀W₀ from HSE06, in the bulk crystal, on HSE06's scale, with no like correction to the defect's levels": {"known_error": "G₀W₀'s edges aren't shown to be better than the hybrids'. It has no vertex terms or vibrations, its gap of Si is 1.41 eV, or 26% over the 1.12 measured at room temperature, and a start from r²SCAN made seven crystals' gaps 6 to 15% narrower.", "Si": {"valence": -0.55, "conduction": 0.86}}}, "binding_energy_eV": {"against a free F atom": {"with both in charge 0": {"HSE06": 5.35, "HISS": 5.46, "r²SCAN": 5.52}, "at the valence edge": {"HSE06": 5.18, "HISS": 5.22, "r²SCAN": 5.52}, "at mid-gap": {"HSE06": 5.35, "HISS": 5.46, "r²SCAN": 5.52}, "at the conduction edge": {"HSE06": 5.35, "HISS": 5.46, "r²SCAN": 5.52}}, "against interstitial F, as found at one place 7.8 Å into the Si": {"at the valence edge, where HSE06 gives that the charge +1": {"HSE06": 2.09, "r²SCAN": 2.45}, "at mid-gap, where HSE06 gives that the charge +1": {"HSE06": 2.82, "r²SCAN": 2.83}, "at the conduction edge, where HSE06 gives that the charge −1": {"HSE06": 2.76, "r²SCAN": 2.82}}}, "reaction_energy_at_mid-gap_eV": {"exchanging atoms with F₂ molecules": {"HSE06": -4.57, "HISS": -4.82, "r²SCAN": -4.66}, "from HF, giving off 1/2 H₂": {"HSE06": -1.66, "HISS": -1.78, "r²SCAN": -1.84}}, "effect on the gap of Si": {"bare, it has a deep level in the gap; with the passivant, it is neutral across the gap": ["HSE06", "HISS"], "bare, it is neutral across the gap; with the passivant, it is neutral across the gap": ["r²SCAN"]}, "lowest_held_charges_as_the_Fermi_level_rises_through_that_gap": {"bare": {"HSE06": ["+1", "0"], "HISS": ["+1", "0"], "TASK": ["0"], "r²SCAN": ["0"]}, "passivated": {"HSE06": ["0"], "HISS": ["0"], "r²SCAN": ["0"]}}, "charge_transition_levels_eV": {"bare": {"+1/0": {"HSE06": 0.16, "HISS": 0.25, "TASK": -0.07, "r²SCAN": -0.06}, "0/−1": {"HSE06": 1.14, "HISS": 1.47, "TASK": 1.03, "r²SCAN": 0.89}}, "passivated": "No deep level was found."}, "agreement_of_the_functionals": {"spread_of_the_binding_energy_at_mid-gap": "0.17 eV, or 3% of HSE06's binding energy", "all_give_the_reaction_with_the_elements_one_sign": true, "all_give_one_effect_on_the_gap": false}, "bare_at_mid-gap_in_HSE06": [{"charge": "0", "net_spin_moment_mu_B": 1, "atoms": [{"atom": "Si8", "bonds_angstrom": {"Si19": 2.329, "Si4": 2.33, "Si9": 2.338}, "bond_angles_degrees": [109.4, 110.2, 116.4], "iao_charge": -0.09, "iao_charge_in_the_clean_stack": 0.01}], "largest_move_of_a_host_atom_angstrom": {"within 5 Å": 0.06, "beyond": 0.05}, "hirshfeld_spins": {"Si8": 0.56}, "hyperfine_couplings_MHz": [{"atom": "Si8", "isotope": "Si-29", "isotropic": -291.7, "principal_values": [-431.9, -222.4, -220.9]}, {"atom": "Si17", "isotope": "Si-29", "isotropic": -35.1, "principal_values": [-44.0, -31.2, -30.1]}, {"atom": "Si13", "isotope": "Si-29", "isotropic": -32.0, "principal_values": [-40.3, -28.6, -27.0]}, {"atom": "Si19", "isotope": "Si-29", "isotropic": 12.8, "principal_values": [11.4, 12.4, 14.5]}], "localised_orbitals": [{"eV": -0.03, "spin": "up", "filling": 1.0, "share_on_the_near_atoms": 0.67, "largest_shares": {"Si8": 0.33}}, {"eV": 1.42, "spin": "down", "filling": 0.0, "share_on_the_near_atoms": 0.63, "largest_shares": {"Si8": 0.32}}], "included_correction_for_periodic_images_eV": 0.0}], "passivated_in_HSE06": [{"charge": "0", "net_spin_moment_mu_B": 0, "atoms": [{"atom": "F232", "bonds_angstrom": {"Si8": 1.602}, "iao_charge": -0.53}, {"atom": "Si8", "bonds_angstrom": {"F232": 1.602, "Si4": 2.338, "Si9": 2.354, "Si19": 2.359}, "bond_angles_degrees": [104.0, 108.4, 108.8, 108.9, 109.1, 117.2], "iao_charge": 0.54, "iao_charge_in_the_clean_stack": 0.01}], "new_bonds_angstrom": {"Si8–F232": 1.6}, "largest_move_of_a_host_atom_angstrom": {"within 5 Å": 0.1, "beyond": 0.09}, "included_correction_for_periodic_images_eV": 0.0, "near_atoms_angstrom": {"Si8": [-0.49, -0.03, 0.64], "F232": [0.49, 0.03, -0.64], "Si4": [-1.68, 1.98, 0.52], "Si9": [-1.73, -2.02, 0.55], "Si19": [0.83, -0.02, 2.59], "O192": [-1.92, -0.14, -2.23], "O200": [2.52, -1.8, -0.56], "O219": [2.57, 1.75, -0.65], "O216": [-2.35, 2.13, -0.99], "O169": [0.84, -1.92, -2.6], "O184": [-2.56, -2.25, -0.86], "O196": [0.76, 2.32, -2.6], "Si144": [1.74, -2.78, -1.57], "Si152": [-2.47, 1.37, -2.41], "Si135": [1.8, 2.89, -1.5], "O174": [0.73, -3.76, -0.75], "Si6": [3.48, 1.87, 0.72], "Si13": [-3.16, 1.95, 2.39], "Si17": [-3.16, -1.95, 2.44]}}], "higher_forms_with_the_passivant": {"charge 0": {"r²SCAN": [{"eV_higher": 1.0, "net_spin_moment_mu_B": 0, "new_bonds_angstrom": {"Si8–F232": 1.61, "Si11–O200": 1.63, "Si12–Si144": 2.38}, "broken_bonds_angstrom": {"Si11–Si12": 3.07, "Si144–O200": 3.28}}, {"eV_higher": 1.26, "net_spin_moment_mu_B": 0, "new_bonds_angstrom": {"Si6–Si135": 2.36, "Si8–F232": 1.62, "Si11–O219": 1.62}, "broken_bonds_angstrom": {"Si6–Si11": 3.08, "Si135–O219": 3.3}}]}}, "run_times": ["r²SCAN relaxation in our DFT code, 29 runs (230 to 232 atoms): 48 to 547 s each on 16 vCPUs (AMD EPYC, AMD EPYC 9755, Intel Xeon, Intel Xeon 6975P-C).", "search of the defect's forms with the learned potential PET-MAD, 5 runs (230 to 232 atoms): 173 to 400 s each on 16 vCPUs (AMD EPYC, Intel Xeon).", "r²SCAN single point with a search for lower states in our DFT code, 7 runs (230 to 232 atoms): 91 to 160 s each on 16 vCPUs (AMD EPYC, Intel Xeon).", "r²SCAN rough single points on the proposed forms in our DFT code, 8 runs (230 to 232 atoms): 26 to 203 s each on 16 vCPUs (AMD EPYC, Intel Xeon, Intel Xeon 6975P-C).", "HSE06 relaxation in our DFT code, 9 runs (230 to 232 atoms): 167 to 1,931 s each on 16 vCPUs (AMD EPYC, Intel Xeon).", "HSE06 single point with a search for lower states in our DFT code (231 atoms): 36 s on one H100.", "HSE06 single point with a search for lower states in our DFT code, 3 runs (230 atoms): 28 to 34 s each on one H200.", "HISS single point with a search for lower states in our DFT code, 3 runs (230 atoms): 44 to 73 s each on one H200.", "HISS single point with a search for lower states in our DFT code (231 atoms): 59 s on one H100.", "TASK single point with a search for lower states in our DFT code, 4 runs (230 to 231 atoms): 85 to 181 s each on 16 vCPUs (AMD EPYC).", "relaxations with a learned potential, and not DFT, 6 runs (231 to 232 atoms): 3 to 10 s each on one shared H100.", "HSE06 single point with a search for lower states in our DFT code, 4 runs (231 to 232 atoms): 787 to 1,073 s each on 32 vCPUs (AMD EPYC 9755, Intel Xeon).", "HISS single point with a search for lower states in our DFT code (231 atoms): 1,654 s on 32 vCPUs (Intel Xeon)."]}